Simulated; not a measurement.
{"formula": "RbTl2V3F12", "space_group": "R-3m", "property": "refractive index and optical absorption", "method": {"name": "r²SCAN+U by independent particles, moved to HSE06's gap, without excitons, local fields, phonons or spin–orbit coupling", "program": "dft", "known_error": "We have no test on magnets, and in our tests on 54 other crystals with direct gaps over 1.2 eV, it missed the refractive index measured below the gap by 3% on average."}, "notes": ["The onsets share the error of HSE06's gap. In our tests on 44 magnetic insulators of 3d metals, HSE06 missed the measured gap, mostly an edge of absorption, by 0.7 eV on average, and was usually too wide.", "Coordinates of k are in the reciprocal axes of the conventional cell.", "The remaining notes are on the crystal's structure and ground state.", "In our tests on five chlorides and bromides, the gap in r²SCAN with a U was up to 1.5 eV too narrow. We have tested no fluoride, whose gap may be several eV too narrow.", "r²SCAN+U can choose the wrong magnetic order, or give one to a crystal that really has none."], "caution": "Some of these results are doubtful; see the notes after them.", "structure": {"cell": {"a": 7.507, "c": 17.93}, "sites": [["Rb", "3a", 0, 0, 0], ["Tl", "6c", 0, 0, 0.3733], ["V", "9d", 0.5, 0, 0.5], ["F", "18h", 0.1243, 0.8757, 0.1483], ["F", "18h", 0.1371, 0.8629, 0.7303]], "relaxed_in": "r²SCAN+U (U = 1 eV on V)", "starting_structure": "a calculated one from the Alexandria database"}, "values": {"refractive_index_at_long_wavelengths": 1.6, "electronic_permittivity": 2.56, "refractive_index_at_589_nm": 1.62, "refractive_index_at_589_nm_by_polarisation": {"across c": 1.6, "along c": 1.66}, "birefringence_at_long_wavelengths": 0.054, "birefringence_at_589_nm": 0.054, "abbe_number": 41, "onset_of_direct_absorption_at_1_per_μm_eV": 3.48, "onset_above_band_gap_eV": 0.33, "onset_of_direct_absorption_at_10_per_μm_eV": 7.0, "direct_absorption_at_589_nm_per_μm": 0, "efficiency_of_an_ideal_solar_cell_0.5_μm_thick_by_direct_absorption_percent": 1.0}, "ground_state": {"method": "r²SCAN+U", "program": "dft", "energy_above_hull_meV_per_atom": 8, "magnetic_order": "ferromagnetic", "kind_of_order_is_decided_in_this_method": false}, "notes_on_the_results": {"notes": ["Every transition is moved up by 1.81 eV, which makes the least direct gap 3.16 eV, as in HSE06. That is also its band gap, to within 0.02 eV.", "The transition across r²SCAN+U's least direct gap, at the zone-boundary point k = (0, 0, 1.5), is forbidden or nearly so: its Kane energy 2|p|²/m is under 0.01 eV. No transition at that point up to 3.0 eV higher has a mean Kane energy of 1 eV.", "Direct absorption that is under 1 per μm, but can still matter in a thick piece, begins at the least direct gap of 3.16 eV.", "Some polarisation reaches 1 per μm at 3.48 eV, but from 3.82 to 5.25 eV none does, and only at 5.47 eV do they all. By axis, it is first reached at 3.48 eV across c and 5.47 eV along c. In between, the strongest absorption falls back to 0.00 per μm, at 4.52 eV.", "Up to 10 eV, the mean ε₂, smoothed by 0.1 eV, has peaks of 0.23 at 3.6 eV, 0.29 at 6.0 eV and 3.5 at 8.3 eV.", "Sunlight (AM1.5G) offers 1.2 mA/cm² above the band gap of 3.15 eV, of which a film 500 nm thick on a mirror, with no reflection at its front, absorbs 0.4. With only the radiative loss of a perfect absorber with that gap, a film's efficiency would be 1.0%. That is as uncertain as the absorption near the edge.", "The shift exceeds the gap that it corrects, so the strength of the absorption near the edge is uncertain. Where that absorption is strong, the index is uncertain too, even at long wavelengths. In a magnet one shift for all transitions is crude, and those within an ion's own shell, which colour many such crystals, are missing. If p, d or f levels of Tl form a band edge, spin–orbit coupling mixes them, which can brighten a weak or forbidden transition, though not one that parity forbids, and can shrink the spread between polarisations.", "A weaker band lies below the main absorption, and the onset at 1 per μm may be either's.", "The remaining notes are on the crystal's structure and ground state.", "The magnetic order is undecided, since the lowest states are too close to rank with confidence."]}, "run_times": {"this_property": ["HSE06 single point with band energies (18 atoms, 3×3×3 k-mesh, bands at 4 k-points, spin-polarised): 51 s on 16 vCPUs (Intel Xeon).", "r²SCAN+U single point with independent-particle optics (18 atoms, 196 k-points, 98-point k-mesh for the optics, 157 bands, k·p interpolation between the k-points, spin-polarised): 45 s on 16 vCPUs (Intel Xeon).", "r²SCAN+U single point with independent-particle optics (18 atoms, 196 k-points, 1 k-point for the optics, 40 empty bands, spin-polarised): 18 s on 16 vCPUs (AMD EPYC).", "Together these used 30 vCPU-minutes."]}}